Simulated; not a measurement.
{"series": "elimination from an adsorbed fragment, as the crystal changes (reaction: SiH₃* + H* → SiH₂* + H₂(g); face: (001)-2×1; cover of the other sites: H; site: neighbouring atoms of two dimers in one row)", "what_changes": "the crystal", "about": "These values are gathered from the members' own records, and the series may have further members that aren't given here. A pair of members is compared in the methods that have both. The methods disagree on it if two put it in opposite orders, each by more than any stated margin, and it's otherwise too close to tell if one is within that margin. Signs are counted likewise. A percentage is null where the mean size is within the margin. Agreement between methods doesn't show that they're right.", "quantities": [{"quantity": "the barrier from the lowest earlier minimum on the surface to the saddle, in eV", "methods_and_checks": ["Plane-wave PAW DFT on slabs in the DFT code, with no zero-point terms. A learned potential proposed the structures, r²SCAN+rVV10 converged them, and any other method is a single point on those. This sort of step hasn't been checked against measurements. Where 17 of our saddles' energies from the gas were set against experiments, mostly for small molecules on silicon and metals, r²SCAN+rVV10 was off by 0.38 eV on average (70% of their mean size), and too low in 16. On the same structures the error was 0.30 eV (55%) in rev-vdW-DF2, 0.28 eV (51%) in RPBE. RPBE has no dispersion term, so can put a state that dispersion binds, as it does a large adsorbed molecule, far too high. The methods' agreement is therefore also counted without it. A value “on a cluster” is a hybrid's on the slab, corrected to the named method on a cluster that is cut from it, and so isn't independent of that hybrid's."], "members": [{"member": "Ge, at neighbouring atoms of two dimers in one row (Ge–SiH₃ and Ge–H)", "r²SCAN+rVV10": 2.39, "HSE06-D3(BJ)": 2.42, "rev-vdW-DF2": 2.24, "RPBE": 2.23}, {"member": "Si, at neighbouring atoms of two dimers in one row (Si–SiH₃ and Si–H)", "r²SCAN+rVV10": 3.13, "CCSD(T) on a cluster": 3.55, "HSE06-D3(BJ)": 3.14, "rev-vdW-DF2": 2.97, "RPBE": 3.03, "ωB97M-V": 3.51}], "agreement": {"margin": 0.03, "all methods but RPBE and CCSD(T) on a cluster": {"on_each_member's_sign": {"agree": 2, "disagree": 0}, "on_each_pair's_order": {"agree": 1, "disagree": 0}}, "all methods": {"on_each_member's_sign": {"agree": 2, "disagree": 0}, "on_each_pair's_order": {"agree": 1, "disagree": 0}}, "HSE06-D3(BJ) against r²SCAN+rVV10": {"on_each_member's_sign": {"agree": 2, "disagree": 0}, "on_each_pair's_order": {"agree": 1, "disagree": 0}, "mean_difference": 0.02, "mean_absolute_difference_as_percent_of_the_mean_size": 0.7, "mean_absolute_difference_in_changes_between_members_as_percent_of_their_mean_size": 2.7}, "rev-vdW-DF2 against r²SCAN+rVV10": {"on_each_member's_sign": {"agree": 2, "disagree": 0}, "on_each_pair's_order": {"agree": 1, "disagree": 0}, "mean_difference": -0.155, "mean_absolute_difference_as_percent_of_the_mean_size": 5.6, "mean_absolute_difference_in_changes_between_members_as_percent_of_their_mean_size": 1.4}, "RPBE against r²SCAN+rVV10": {"on_each_member's_sign": {"agree": 2, "disagree": 0}, "on_each_pair's_order": {"agree": 1, "disagree": 0}, "mean_difference": -0.13, "mean_absolute_difference_as_percent_of_the_mean_size": 4.7, "mean_absolute_difference_in_changes_between_members_as_percent_of_their_mean_size": 8.1}}}, {"quantity": "the largest rise on the whole way from the reactants to the products, any desorption included, in eV", "methods_and_checks": ["Plane-wave PAW DFT on slabs in the DFT code, with no zero-point terms. A learned potential proposed the structures, r²SCAN+rVV10 converged them, and any other method is a single point on those. This sort of step hasn't been checked against measurements. Where 17 of our saddles' energies from the gas were set against experiments, mostly for small molecules on silicon and metals, r²SCAN+rVV10 was off by 0.38 eV on average (70% of their mean size), and too low in 16. On the same structures the error was 0.30 eV (55%) in rev-vdW-DF2, 0.28 eV (51%) in RPBE. RPBE has no dispersion term, so can put a state that dispersion binds, as it does a large adsorbed molecule, far too high. The methods' agreement is therefore also counted without it. A value “on a cluster” is a hybrid's on the slab, corrected to the named method on a cluster that is cut from it, and so isn't independent of that hybrid's."], "members": [{"member": "Ge, at neighbouring atoms of two dimers in one row (Ge–SiH₃ and Ge–H)", "r²SCAN+rVV10": 2.39, "HSE06-D3(BJ)": 2.42, "rev-vdW-DF2": 2.24, "RPBE": 2.23}, {"member": "Si, at neighbouring atoms of two dimers in one row (Si–SiH₃ and Si–H)", "r²SCAN+rVV10": 3.13, "CCSD(T) on a cluster": 3.55, "HSE06-D3(BJ)": 3.14, "rev-vdW-DF2": 2.97, "RPBE": 3.03, "ωB97M-V": 3.51}], "agreement": {"margin": 0.03, "all methods but RPBE and CCSD(T) on a cluster": {"on_each_member's_sign": {"agree": 2, "disagree": 0}, "on_each_pair's_order": {"agree": 1, "disagree": 0}}, "all methods": {"on_each_member's_sign": {"agree": 2, "disagree": 0}, "on_each_pair's_order": {"agree": 1, "disagree": 0}}, "HSE06-D3(BJ) against r²SCAN+rVV10": {"on_each_member's_sign": {"agree": 2, "disagree": 0}, "on_each_pair's_order": {"agree": 1, "disagree": 0}, "mean_difference": 0.02, "mean_absolute_difference_as_percent_of_the_mean_size": 0.7, "mean_absolute_difference_in_changes_between_members_as_percent_of_their_mean_size": 2.7}, "rev-vdW-DF2 against r²SCAN+rVV10": {"on_each_member's_sign": {"agree": 2, "disagree": 0}, "on_each_pair's_order": {"agree": 1, "disagree": 0}, "mean_difference": -0.155, "mean_absolute_difference_as_percent_of_the_mean_size": 5.6, "mean_absolute_difference_in_changes_between_members_as_percent_of_their_mean_size": 1.4}, "RPBE against r²SCAN+rVV10": {"on_each_member's_sign": {"agree": 2, "disagree": 0}, "on_each_pair's_order": {"agree": 1, "disagree": 0}, "mean_difference": -0.13, "mean_absolute_difference_as_percent_of_the_mean_size": 4.7, "mean_absolute_difference_in_changes_between_members_as_percent_of_their_mean_size": 8.1}}}, {"quantity": "the reaction energy, in eV", "methods_and_checks": ["Plane-wave PAW DFT on slabs in the DFT code, with no zero-point terms. A learned potential proposed the structures, r²SCAN+rVV10 converged them, and any other method is a single point on those. This sort of step hasn't been checked against measurements. Where 17 of our saddles' energies from the gas were set against experiments, mostly for small molecules on silicon and metals, r²SCAN+rVV10 was off by 0.38 eV on average (70% of their mean size), and too low in 16. On the same structures the error was 0.30 eV (55%) in rev-vdW-DF2, 0.28 eV (51%) in RPBE. RPBE has no dispersion term, so can put a state that dispersion binds, as it does a large adsorbed molecule, far too high. The methods' agreement is therefore also counted without it. A value “on a cluster” is a hybrid's on the slab, corrected to the named method on a cluster that is cut from it, and so isn't independent of that hybrid's."], "members": [{"member": "Ge, at neighbouring atoms of two dimers in one row (Ge–SiH₃ and Ge–H)", "r²SCAN+rVV10": 1.09, "CCSD(T) on a cluster": 1.17, "HSE06-D3(BJ)": 1.14, "rev-vdW-DF2": 0.86, "RPBE": 0.81, "ωB97M-V on a cluster": 1.24}, {"member": "Si, at neighbouring atoms of two dimers in one row (Si–SiH₃ and Si–H)", "r²SCAN+rVV10": 1.25, "CCSD(T) on a cluster": 1.38, "HSE06-D3(BJ)": 1.3, "rev-vdW-DF2": 1.13, "RPBE": 1.06, "ωB97M-V": 1.42}], "agreement": {"margin": 0.03, "all methods but CCSD(T) on a cluster and RPBE and ωB97M-V on a cluster": {"on_each_member's_sign": {"agree": 2, "disagree": 0}, "on_each_pair's_order": {"agree": 1, "disagree": 0}}, "all methods": {"on_each_member's_sign": {"agree": 2, "disagree": 0}, "on_each_pair's_order": {"agree": 1, "disagree": 0}}, "HSE06-D3(BJ) against r²SCAN+rVV10": {"on_each_member's_sign": {"agree": 2, "disagree": 0}, "on_each_pair's_order": {"agree": 1, "disagree": 0}, "mean_difference": 0.05, "mean_absolute_difference_as_percent_of_the_mean_size": 4.3, "mean_absolute_difference_in_changes_between_members_as_percent_of_their_mean_size": 0.0}, "rev-vdW-DF2 against r²SCAN+rVV10": {"on_each_member's_sign": {"agree": 2, "disagree": 0}, "on_each_pair's_order": {"agree": 1, "disagree": 0}, "mean_difference": -0.175, "mean_absolute_difference_as_percent_of_the_mean_size": 15.0, "mean_absolute_difference_in_changes_between_members_as_percent_of_their_mean_size": 68.8}, "CCSD(T) on a cluster against r²SCAN+rVV10": {"on_each_member's_sign": {"agree": 2, "disagree": 0}, "on_each_pair's_order": {"agree": 1, "disagree": 0}, "mean_difference": 0.105, "mean_absolute_difference_as_percent_of_the_mean_size": 9.0, "mean_absolute_difference_in_changes_between_members_as_percent_of_their_mean_size": 31.3}, "RPBE against r²SCAN+rVV10": {"on_each_member's_sign": {"agree": 2, "disagree": 0}, "on_each_pair's_order": {"agree": 1, "disagree": 0}, "mean_difference": -0.235, "mean_absolute_difference_as_percent_of_the_mean_size": 20.1, "mean_absolute_difference_in_changes_between_members_as_percent_of_their_mean_size": 56.3}}}]}